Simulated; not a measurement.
{"formula": "CaTaNi10", "space_group": "Pmmm", "property": "Bader charges", "method": {"name": "r²SCAN, with Bader's analysis of the density", "program": "our DFT code", "known_error": "In our tests on over 100 crystals, our DFT code's and VASP's mean charges of an element differed by 0.01 e in the median, and by about 0.3 e at most, in perchlorates, where our DFT code's match a calculation with all the electrons."}, "notes": ["Sites are numbered by element in the order of the structure's list, and are given only where an element's atoms differ by 0.05 e or more.", "A Bader charge is not an oxidation state: in a salt it's usually smaller, and in an alloy it also counts how the atoms share the space.", "Our own script averages the atoms' charges, and gives any maximum of the density on a bond between two like atoms of a non-metal or metalloid to those atoms.", "Electrons between the atoms, as in an electride, count as an atom's unless the density has a maximum there.", "The values leave out spin–orbit coupling.", "The remaining notes are on the crystal's structure and ground state.", "r²SCAN can give a metal moments that are too large, or that the real one lacks, and can choose the wrong order."], "values": {"mean_charges_e": {"Ca": 1.35, "Ta": 1.5, "Ni": -0.28}, "charges_of_unlike_sites_e": {"Ni1": -0.2, "Ni2": -0.29, "Ni3": -0.32, "Ni4": -0.34, "Ni5": -0.26}, "mean_basin_volumes_Å3": {"Ca": 12.1, "Ta": 14.5, "Ni": 12.5}}, "structure": {"cell": {"a": 3.91, "b": 4.726, "c": 8.2}, "sites": [["Ca", "1a", 0, 0, 0], ["Ta", "1g", 0, 0.5, 0.5], ["Ni", "1d", 0.5, 0, 0.5], ["Ni", "1f", 0.5, 0.5, 0], ["Ni", "2q", 0, 0, 0.3443], ["Ni", "2r", 0, 0.5, 0.184], ["Ni", "4v", 0.5, 0.2581, 0.2633]], "relaxed_in": "r²SCAN", "starting_structure": "a calculated one from the Alexandria database"}, "ground_state": {"method": "r²SCAN", "program": "our DFT code", "energy_above_hull_meV_per_atom": 103, "magnetic_order": "ferromagnetic"}, "run_times": {"this_property": ["Our DFT code, r²SCAN single point with Bader charges (12 atoms, 576 k-points, spin-polarised): 95 s on 16 vCPUs (Intel Xeon)."]}}